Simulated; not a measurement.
{"formula": "CoFeF5", "space_group": "Immm", "property": "dielectric response", "method": {"name": "r²SCAN+U (U = 2.3 eV on Co and 2.5 eV on Fe) finite displacements for the vibrations and the Born charges, by forces and Berry phases, and HSE06 perturbation theory for the electronic permittivity, at 0 K, in its magnetic order and averaged over that order's domains", "program": "dft", "known_error": "In our tests of this method on magnetic insulators in which HSE06 gave a value, most of them with a U, the electronic permittivity was typically 5% from the measured one (12 crystals, whose mean errors reached 10%), and the static one typically 7% (15, many measured at room temperature, whose mean errors reached 21%)."}, "notes": ["Perturbation theory here doesn't take r²SCAN with spin, so the electronic permittivity is HSE06's, on the same structure.", "The indices and the reflectance, at normal incidence, hold well below the gap and above the vibrations, and the polarisability is by Clausius and Mossotti's relation. A single permittivity is a mean over directions, and the single index and the reflectance follow from the mean electronic permittivity. The principal indices are listed lowest first, and the birefringence is their spread.", "Tensors have x along a and y in the plane of a and b, and a Born tensor is that of the atom at its site's listed position, with a row for each direction of the field. An element's sites are numbered in the structure's order.", "The listed frequencies are harmonic, at Γ and transverse, with each degenerate set given once. Stability away from Γ wasn't calculated.", "The remaining notes are on the crystal's structure and ground state.", "In our tests on five chlorides and bromides, the gap in r²SCAN with a U was up to 1.5 eV too narrow. We have tested no fluoride, whose gap may be several eV too narrow.", "r²SCAN+U can choose the wrong magnetic order, or give one to a crystal that really has none."], "caution": "Some of these results are doubtful; see the notes after them.", "structure": {"cell": {"a": 3.742, "b": 6.35, "c": 7.683}, "sites": [["Co", "2a", 0, 0, 0], ["Fe", "2c", 0.5, 0.5, 0], ["F", "2d", 0.5, 0, 0.5], ["F", "4h", 0, 0.3074, 0.5], ["F", "4i", 0, 0, 0.2495]], "relaxed_in": "r²SCAN+U (U = 2.3 eV on Co and 2.5 eV on Fe)", "starting_structure": "a calculated one from the Alexandria database"}, "values": {"static_permittivity": 11.4, "electronic_permittivity": 2.47, "ionic_permittivity": 8.9, "refractive_index": 1.57, "principal_refractive_indices": [1.546, 1.567, 1.6], "birefringence": 0.054, "reflectance_below_the_gap": 0.049, "electronic_polarisability_Å3_per_formula_unit": 7.16, "static_permittivity_tensor": [[9.71, 0, 0], [0, 18.3, 0], [0, 0, 6.15]], "electronic_permittivity_tensor": [[2.46, 0, 0], [0, 2.39, 0], [0, 0, 2.56]], "born_charges_e": [{"site": "Co", "mean": 2.38, "tensor": [[2.41, 0, 0], [0, 2.06, 0], [0, 0, 2.68]]}, {"site": "Fe", "mean": 3.66, "tensor": [[3.74, 0, 0], [0, 3.53, 0], [0, 0, 3.7]]}, {"site": "F1", "mean": -1.28, "tensor": [[-2.51, 0, 0], [0, -0.73, 0], [0, 0, -0.59]]}, {"site": "F2", "mean": -1.2, "tensor": [[-1.19, 0, 0], [0, -1.78, 0], [0, 0, -0.64]]}, {"site": "F3", "mean": -1.18, "tensor": [[-0.63, 0, 0], [0, -0.65, 0], [0, 0, -2.26]]}], "infrared_active_frequencies_cm-1": [86, 115, 126, 157, 195, 228, 230, 253, 345, 424, 558, 662], "permittivity_that_each_adds": [3.85, 1.02, 0.98, 0.12, 0.4, 0.8, 0.61, 0.01, 0.03, 0.45, 0.43, 0.2], "other_optical_frequencies_cm-1": [12, 169, 176, 244, 441, 586], "highest_polar_longitudinal_frequency_cm-1": 751}, "ground_state": {"method": "r²SCAN+U", "program": "dft", "energy_above_hull_meV_per_atom": 76, "magnetic_order": "antiferromagnetic"}, "notes_on_the_results": {"notes": ["Of the 8.90 that the ions add to the mean permittivity, 3.85 comes from the vibration at 86 cm⁻¹ (kinetic energy 66% F and 34% Co), 1.02 from that at 115 cm⁻¹ (69% Co, 19% Fe and 12% F) and 0.98 from that at 126 cm⁻¹ (84% F and 13% Co). The polar vibrations' mean frequency, weighted by what each adds and taken over inverse squares, is 112 cm⁻¹.", "The lowest optical vibration's kinetic energy is 100% F, and the highest one's 82% F and 18% Fe.", "The lowest frequency is too near zero to tell whether the crystal would distort, since for such a vibration a real one under 20 cm⁻¹ can't be told from an imaginary one.", "The structure's symmetry forbids piezoelectricity.", "For comparison, the crystal was relaxed again and calculated wholly in PBEsol, with a U of 3.32 eV on Co and 3.5 eV on Fe. Its volume there is 0.9% larger, and its space group is C2/m. Its gap on the k-mesh is then 2.20 eV. That gives a mean electronic permittivity of 2.97 and no firm static one, with the lowest vibration at 20 cm⁻¹. That relaxation, and any run in PBEsol with phonons or Berry phases, count in this record's times, but not in its values.", "The remaining notes are on the crystal's structure and ground state.", "In its magnetic order, a distortion strains the crystal by up to 1.5% and shifts atoms by up to 0.06 Å, which is averaged out in the structure that is given."]}, "run_times": {"this_property": ["r²SCAN+U finite-difference Γ-point phonons with their ground state (14 atoms, 100 k-points, spin-polarised): 6.7 min on 16 vCPUs (Intel Xeon).", "r²SCAN+U single point with Berry-phase polarisation, 15 runs (14 atoms, 144 k-points, spin-polarised): 9 to 74 s each on 16 vCPUs (Intel Xeon), summing to 9.1 min.", "HSE06 single point (14 atoms, 30 k-points, spin-polarised): 2.6 min on 16 vCPUs (Intel Xeon).", "HSE06 DFPT permittivity and Born charges with their ground state (14 atoms, 30 k-points, further k-points of its own for the field's response, spin-polarised): 5.5 min on 16 vCPUs (Intel Xeon).", "PBEsol+U single point, 4 runs (14 atoms, spin-polarised): from 9 s (32 k-points, light settings) to 17 s (63 k-points) on 4 vCPUs (Intel Xeon), summing to 51 s.", "PBEsol+U single point (14 atoms, 243 k-points, spin-polarised): 12 s on 16 vCPUs (Intel Xeon).", "PBEsol+U search for the lowest filling of the orbitals, 2 runs (14 atoms, 18 k-points, spin-polarised, light settings): 9 to 41 s each on 4 vCPUs (Intel Xeon).", "PBEsol+U relaxation (14 atoms, 63 k-points, spin-polarised, 7 steps): 11 s on 16 vCPUs (Intel Xeon).", "PBEsol+U single point with band energies, 2 runs (14 atoms, 243 k-points, spin-polarised): 20 s (bands at 38 k-points) and 61 s (bands at 90 k-points) on 16 vCPUs (Intel Xeon).", "PBEsol+U DFPT Γ-point phonons, permittivity and Born charges with their ground state (14 atoms, 100 k-points, 144-point k-mesh for the field's response in a reduced basis, spin-polarised): 18 min on 16 vCPUs (Intel Xeon).", "Together these used 12 vCPU-hours."]}}